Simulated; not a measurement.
{"material": "amorphous SiO₂/largely crystalline HfO₂ with an oxide layer of Ra", "family": "dipole layers between amorphous silica and largely crystalline hafnia", "design": {"dopant": "Ra", "codopant": null, "share": 50}, "added_cations_1e14_per_cm2": {"Ra": 7.26}, "method": "Learned potentials made this structure. NEP89 quenched the two films, and PET-MAD relaxed them, and then, with every mass set to 25 u, melted the middle of the stack at 5000 K, held it at 3200 K for 4.5 ps, cooled it to 1400 K in 9 ps and then to 100 K, and relaxed it. r²SCAN at 500 eV (PAW, Γ point, dipole correction) then relaxed it for up to 12 steps, towards 0.12 eV/Å. Atoms tagged 0 stayed where the potentials put them, and those tagged 2 moved as one body. The undoped stacks' and crystalline oxides' values were calculated beforehand in the DFT code, with the same PAW files. A threshold shift is the vacuum step of a blank, which is the same stack with a layer of HfO₂, less this stack's.", "check_against_measurements": "This method missed its check: for six elements, differences between mean shifts were 0.32 V off, where 0.25 was allowed and predicting no change gives 0.44. That supports a large change's direction, and not its size. The other quantities are unchecked. No measured shift was compared for Ra.", "limits": "There is no silicon channel, gate metal or fixed charge, and the layer was put at the interface by hand. The potentials have no explicit long-range electrostatics. PET-MAD's energies favour large dipoles more than r²SCAN's do, so it probably exaggerates differences between layers. The slab's free faces can set its gap. The melt's height is fixed by an assumed volume for each oxide, which the added thickness mostly repeats.", "note": "This is one small glass. Its step scatters from glass to glass by 0.6 to 1.2 V, depending on the layer, so only the mean of many is a prediction. A state's shares are as the DFT code divides it among the atoms, and another division would give other shares.", "zero_of_the_shifts": "The blank only adds HfO₂ to HfO₂, which should shift nothing, yet its vacuum step lies 0.26 ± 0.05 V from that of the stack with no layer, for an unknown cause. So the zero of these shifts is unsure by about that much, and those from the blank were mostly more negative than the measured ones.", "threshold_shift_of_all_cells_V": {"mean": -1.057, "standard_error": 0.083, "cells": 127, "mean_from_the_stack_with_no_layer": -0.793}, "r2SCAN": {"vacuum_step_hafnia_less_silica_eV": -0.76, "slab_gap_eV": 3.118, "highest_filled_state_shares": {"O": 0.89, "Si": 0.0, "Hf": 0.0, "Ra": 0.1}, "lowest_empty_state_shares": {"O": 0.5, "Si": 0.02, "Hf": 0.06, "Ra": 0.42}, "threshold_shift_V": -1.095, "largest_force_left_eV_per_angstrom": 0.107, "dopants": {"Ra": {"effective_coordination_number": 4.81, "oxygen_bond_angstrom": 2.74, "share_of_its_oxygens_on_Si": 0.41, "share_of_its_oxygens_on_Hf": 0.62}}, "Si_O_Si_bridges": 44, "oxygens_on_one_Si": 8, "O_O_bonds": 0}, "structure_from_the_learned_potentials": {"cell_angstrom": [10.5, 10.5, 30.0], "elements": "O O O O O O O O O O Si O O Si O Si O Si Si Si O O Si O Si Si O O O O O O O O O Si Si Si Si O O O O Si Si Si Si O O O O O O Si O Si Si Si O Si Si O O O Si O O O O O O O Hf O O Hf O O O Hf Hf O Hf O Hf Hf Hf Hf O Hf O O Hf O O O Hf Hf Hf O O O O O O O O O O O O Hf Hf O Hf Hf O O O Hf O O Hf O O O O O Hf O O O O O O Hf O O Hf O O O O Hf O O Ra Ra Ra Ra Ra O Ra O O O Ra O Ra O", "tags": "0000001010011001100101110011100000010111111100110101001010111010101111111112112222111122112121221122222111122212112212111111212121221221221122221111111111111111", "positions_angstrom": [[5.554, 1.892, 6.226], [6.562, 4.452, 5.718], [10.26, 9.547, 7.664], [0.335, 1.472, 8.782], [4.855, 10.169, 7.591], [3.696, 0.195, 5.25], [2.496, 6.137, 8.899], [0.95, 10.071, 5.337], [0.35, 7.168, 10.04], [6.982, 8.707, 7.692], [5.445, 3.518, 6.52], [6.589, 8.42, 14.583], [6.601, 1.422, 10.466], [2.313, 3.588, 6.154], [0.058, 5.784, 7.929], [3.542, 7.163, 9.574], [9.444, 2.507, 14.143], [0.138, 5.9, 6.315], [1.889, 1.726, 8.386], [7.576, 9.36, 13.631], [4.656, 7.613, 8.496], [0.846, 4.657, 10.357], [3.875, 4.042, 12.842], [7.924, 3.42, 9.364], [2.177, 0.62, 5.71], [10.296, 10.442, 8.992], [8.958, 8.583, 13.195], [0.957, 8.428, 12.26], [8.754, 2.282, 11.545], [8.821, 9.131, 5.633], [3.919, 3.954, 6.062], [5.776, 3.847, 8.11], [0.394, 7.495, 5.965], [2.238, 0.575, 7.318], [6.264, 9.827, 5.45], [8.104, 1.949, 10.075], [7.304, 8.705, 6.078], [6.035, 0.026, 11.022], [0.927, 5.851, 9.275], [2.475, 4.816, 12.506], [8.773, 0.565, 9.446], [6.523, 5.536, 10.208], [5.273, 4.793, 12.424], [3.213, 1.289, 11.367], [7.601, 5.665, 6.16], [6.919, 4.729, 8.914], [9.872, 1.994, 12.69], [6.809, 10.08, 12.398], [7.612, 5.646, 7.783], [6.488, 7.084, 12.324], [9.173, 5.46, 5.714], [10.125, 0.365, 12.74], [2.057, 3.175, 7.702], [10.387, 9.056, 6.121], [0.492, 9.78, 10.228], [5.102, 0.3, 6.106], [5.654, 6.08, 11.465], [5.566, 8.991, 8.456], [2.69, 8.416, 10.201], [1.14, 8.402, 10.664], [10.455, 9.343, 13.198], [7.103, 7.134, 5.623], [0.731, 9.172, 14.571], [1.957, 2.213, 5.288], [0.925, 4.48, 11.994], [1.336, 4.87, 5.804], [6.0, 9.326, 9.962], [10.421, 5.32, 12.885], [4.505, 0.259, 11.42], [0.715, 2.843, 12.212], [2.738, 1.531, 9.802], [2.337, 0.595, 12.507], [3.302, 5.655, 20.543], [3.088, 1.678, 18.756], [9.949, 9.203, 19.59], [1.342, 7.281, 23.218], [4.222, 6.576, 10.906], [8.32, 7.081, 21.063], [8.342, 5.916, 24.693], [10.092, 4.616, 24.322], [4.844, 2.032, 23.221], [4.844, 5.913, 24.69], [10.282, 0.479, 20.605], [8.073, 4.486, 20.499], [1.606, 8.296, 19.44], [6.374, 0.618, 20.59], [6.59, 9.865, 24.32], [6.595, 4.62, 24.32], [7.099, 4.172, 16.113], [6.562, 5.717, 20.669], [6.591, 8.393, 22.928], [1.288, 6.75, 20.853], [1.341, 2.031, 23.222], [1.529, 9.801, 20.822], [1.341, 8.721, 24.743], [8.34, 0.663, 24.697], [3.161, 0.601, 20.611], [9.848, 5.559, 20.625], [10.09, 9.867, 24.321], [3.093, 3.142, 22.936], [10.092, 3.143, 22.934], [8.339, 8.722, 24.74], [4.846, 3.473, 24.747], [2.536, 4.554, 19.131], [3.252, 9.644, 18.956], [4.898, 7.059, 21.124], [5.166, 8.944, 17.405], [4.839, 0.663, 24.692], [10.092, 8.392, 22.93], [3.092, 8.394, 22.93], [3.35, 7.106, 19.141], [8.342, 7.281, 23.215], [5.001, 8.395, 19.481], [1.006, 3.392, 17.028], [4.841, 7.281, 23.216], [3.093, 4.616, 24.323], [10.494, 3.952, 19.815], [1.343, 5.912, 24.691], [6.925, 9.324, 19.745], [8.355, 8.049, 19.144], [8.3, 8.725, 17.205], [1.11, 8.105, 17.576], [4.185, 0.41, 17.52], [4.77, 9.793, 20.907], [8.343, 3.474, 24.747], [8.337, 1.303, 20.885], [10.089, 5.864, 22.735], [6.507, 6.848, 18.954], [8.342, 2.03, 23.222], [5.018, 4.664, 20.046], [1.341, 3.47, 24.75], [3.084, 0.615, 22.736], [5.901, 1.168, 18.702], [3.092, 5.866, 22.736], [10.088, 0.614, 22.737], [1.416, 2.914, 18.906], [4.842, 8.721, 24.744], [6.589, 0.615, 22.736], [6.738, 9.514, 16.274], [4.794, 1.826, 21.149], [1.339, 0.662, 24.695], [6.594, 5.865, 22.733], [6.595, 3.143, 22.933], [3.09, 9.868, 24.321], [1.418, 1.842, 21.008], [2.865, 0.292, 16.074], [8.108, 5.862, 13.807], [4.922, 4.923, 17.166], [0.053, 10.26, 16.715], [8.112, 2.891, 18.369], [6.724, 2.367, 14.288], [4.016, 3.755, 14.427], [1.859, 2.33, 14.82], [9.581, 6.424, 18.815], [10.408, 1.387, 18.833], [7.982, 10.44, 14.789], [0.303, 5.883, 16.627], [5.665, 0.708, 16.067], [3.4, 9.113, 13.831], [3.848, 2.693, 11.938]]}, "structure_after_r2SCAN": {"cell_angstrom": [10.5, 10.5, 30.0], "elements": "O O O O O O O O O O Si O O Si O Si O Si Si Si O O Si O Si Si O O O O O O O O O Si Si Si Si O O O O Si Si Si Si O O O O O O Si O Si Si Si O Si Si O O O Si O O O O O O O Hf O O Hf O O O Hf Hf O Hf O Hf Hf Hf Hf O Hf O O Hf O O O Hf Hf Hf O O O O O O O O O O O O Hf Hf O Hf Hf O O O Hf O O Hf O O O O O Hf O O O O O O Hf O O Hf O O O O Hf O O Ra Ra Ra Ra Ra O Ra O O O Ra O Ra O", "tags": "0000001010011001100101110011100000010111111100110101001010111010101111111112112222111122112121221122222111122212112212111111212121221221221122221111111111111111", "positions_angstrom": [[5.554, 1.892, 6.226], [6.562, 4.452, 5.718], [10.26, 9.547, 7.664], [0.335, 1.472, 8.782], [4.855, 10.169, 7.591], [3.696, 0.195, 5.25], [2.496, 6.147, 8.905], [0.95, 10.071, 5.337], [0.362, 7.206, 10.036], [6.982, 8.707, 7.692], [5.445, 3.518, 6.52], [6.488, 8.485, 14.51], [6.534, 1.397, 10.312], [2.313, 3.588, 6.154], [0.058, 5.784, 7.929], [3.544, 7.174, 9.587], [9.326, 2.557, 14.03], [0.138, 5.9, 6.315], [1.889, 1.726, 8.386], [7.536, 9.41, 13.607], [4.656, 7.613, 8.496], [0.786, 4.683, 10.333], [3.86, 4.042, 12.823], [7.931, 3.409, 9.287], [2.177, 0.62, 5.71], [10.296, 10.442, 8.992], [8.931, 8.64, 13.202], [0.935, 8.492, 12.278], [8.625, 2.283, 11.486], [8.821, 9.131, 5.633], [3.919, 3.954, 6.062], [5.776, 3.847, 8.11], [0.394, 7.495, 5.965], [2.238, 0.575, 7.318], [6.264, 9.827, 5.45], [8.051, 1.934, 10.004], [7.304, 8.705, 6.078], [6.003, 0.042, 10.997], [0.923, 5.883, 9.28], [2.444, 4.763, 12.447], [8.763, 0.552, 9.402], [6.493, 5.477, 10.219], [5.246, 4.872, 12.496], [3.238, 1.354, 11.348], [7.601, 5.665, 6.16], [6.919, 4.729, 8.914], [9.769, 2.026, 12.6], [6.822, 10.184, 12.366], [7.612, 5.646, 7.783], [6.56, 7.122, 12.246], [9.173, 5.46, 5.714], [10.065, 0.412, 12.606], [2.057, 3.175, 7.702], [10.387, 9.056, 6.121], [0.519, 9.803, 10.211], [5.102, 0.3, 6.106], [5.67, 6.101, 11.477], [5.566, 8.991, 8.456], [2.692, 8.423, 10.21], [1.148, 8.43, 10.69], [10.406, 9.435, 13.178], [7.103, 7.134, 5.623], [0.692, 9.417, 14.549], [1.957, 2.213, 5.288], [0.877, 4.488, 11.968], [1.336, 4.87, 5.804], [5.979, 9.311, 9.968], [10.43, 5.354, 12.886], [4.473, 0.253, 11.415], [0.61, 2.866, 12.128], [2.754, 1.556, 9.779], [2.319, 0.755, 12.498], [3.21, 5.667, 20.519], [3.02, 1.69, 18.784], [9.861, 9.22, 19.631], [1.261, 7.271, 23.23], [4.239, 6.574, 10.896], [8.226, 7.098, 21.087], [8.261, 5.906, 24.705], [10.011, 4.606, 24.334], [4.763, 2.022, 23.233], [4.763, 5.903, 24.702], [10.195, 0.49, 20.619], [7.993, 4.52, 20.487], [1.558, 8.323, 19.461], [6.318, 0.648, 20.579], [6.509, 9.855, 24.332], [6.514, 4.61, 24.332], [7.056, 4.307, 16.138], [6.478, 5.738, 20.676], [6.51, 8.382, 22.94], [1.221, 6.762, 20.871], [1.26, 2.02, 23.234], [1.455, 9.824, 20.836], [1.26, 8.711, 24.755], [8.259, 0.653, 24.709], [3.091, 0.617, 20.618], [9.759, 5.582, 20.62], [10.009, 9.857, 24.333], [3.012, 3.132, 22.948], [10.011, 3.132, 22.946], [8.258, 8.712, 24.752], [4.764, 3.462, 24.759], [2.454, 4.608, 19.057], [3.194, 9.661, 18.975], [4.817, 7.074, 21.145], [5.109, 8.979, 17.419], [4.758, 0.653, 24.704], [10.011, 8.382, 22.942], [3.011, 8.384, 22.942], [3.298, 7.129, 19.158], [8.26, 7.27, 23.227], [4.942, 8.426, 19.492], [0.811, 3.297, 17.063], [4.76, 7.271, 23.228], [3.012, 4.606, 24.335], [10.468, 3.991, 19.847], [1.262, 5.902, 24.703], [6.863, 9.322, 19.83], [8.279, 8.069, 19.137], [8.181, 8.815, 17.248], [1.05, 8.121, 17.623], [4.126, 0.428, 17.521], [4.698, 9.816, 20.926], [8.262, 3.463, 24.759], [8.266, 1.349, 20.923], [10.008, 5.854, 22.747], [6.429, 6.872, 18.96], [8.261, 2.02, 23.234], [4.929, 4.687, 20.068], [1.26, 3.46, 24.762], [3.004, 0.604, 22.748], [5.856, 1.164, 18.717], [3.011, 5.855, 22.748], [10.007, 0.604, 22.749], [1.353, 2.914, 18.904], [4.761, 8.711, 24.756], [6.508, 0.605, 22.748], [6.645, 9.539, 16.228], [4.712, 1.835, 21.17], [1.258, 0.652, 24.707], [6.513, 5.855, 22.745], [6.514, 3.133, 22.945], [3.01, 9.858, 24.333], [1.346, 1.856, 21.046], [2.832, 0.367, 16.083], [8.119, 5.874, 13.844], [4.891, 5.039, 17.216], [-0.057, 10.301, 16.782], [8.178, 2.986, 18.347], [6.632, 2.429, 14.306], [3.938, 3.723, 14.398], [1.679, 2.336, 14.75], [9.478, 6.434, 18.825], [10.352, 1.399, 18.884], [7.929, 10.472, 14.788], [0.355, 5.857, 16.739], [5.607, 0.721, 16.065], [3.317, 9.3, 13.848], [3.959, 2.737, 11.85]]}, "run_times": ["melt and quench of 2 cells with the learned potential PET-MAD, 64 runs (160 atoms): 1,939 to 7,159 s each on 4 vCPUs (AMD EPYC, Intel Xeon).", "r²SCAN relaxation, 127 runs (160 atoms): 325 to 2,593 s each on 16 vCPUs (AMD EPYC, Intel Xeon).", "HSE06 single point, 4 runs (160 atoms): 514 to 801 s each on 16 vCPUs (AMD EPYC, Intel Xeon)."]}